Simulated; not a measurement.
{"formula": "HgZnTe2", "space_group": "P-4m2", "property": "point defect", "of": {"defect": "interstitial Te"}, "method": {"name": "r²SCAN+rVV10 supercell at one k-point, searched from several starting structures in PBEsol, corrected for its size, and set against HSE06's band edges", "program": "VASP 6.6.1, with our DFT code for the band edges and the permittivity, and pydefect 0.10.1 for the correction"}, "notes": ["Each charge's spin was chosen at a k-point that splits degenerate levels, and in PBEsol unless another came close there, so a higher one may be the true one. Only its likeliest places were calculated, so a lower one may have been missed. Only the nearest neighbours are listed, so longer bonds may be left out.", "The remaining notes are on the crystal's structure and ground state.", "The ground state's two gaps alone don't show whether spin–orbit coupling has inverted the bands.", "Without spin–orbit coupling, a narrow gap in r²SCAN+rVV10 of a compound of Sb, Te, Hg or Tl can be too wide as well as too narrow.", "With spin–orbit coupling a gap in r²SCAN+rVV10 is usually too narrow, unless the bands are inverted, so it needn't be nearer the real one than the gap without."], "caution": "Some of these results are doubtful; see the notes after them.", "structure": {"cell": {"a": 4.439, "c": 6.341}, "sites": [["Hg", "1a", 0, 0, 0], ["Zn", "1c", 0.5, 0.5, 0.5], ["Te", "2g", 0, 0.5, 0.2717]], "relaxed_in": "r²SCAN+rVV10", "starting_structure": "a calculated one from the Materials Project"}, "values": {"host_band_gap_eV": 0.97, "stable_charges": [1, 0], "transition_levels": [{"charges": "+1/0", "above_valence_band_eV": 0.34, "below_conduction_band_eV": 0.62}], "formation_energy_with_fermi_level_at_valence_band_top_eV": {"+2": 1.92, "+1": 1.51, "0": 1.85}, "formation_energy_with_fermi_level_in_mid_gap_eV": 1.85, "growth_for_these_energies": {"favours_the_defect": "most", "chemical_potentials_from_elements_at_0_K_eV": {"Te": 0.0}, "in_equilibrium_with": ["the phases into which the crystal would decompose, in its place", "elemental Te"]}, "opposite_growth": {"chemical_potentials_from_elements_at_0_K_eV": {"Te": -0.32}, "in_equilibrium_with": ["the phases into which the crystal would decompose, in its place", "elemental Hg", "solid HgTe from the Materials Project"], "adds_to_formation_energy_eV": 0.32}, "unpaired_electrons": {"+1": 1, "0": 0}, "capture_of_a_carrier": {"charge_before": 1, "captures": "electron", "zero_phonon_line_eV": 0.62, "relaxation_energy_eV": 0.18, "mean_phonon_energy_meV": 17, "huang_rhys_factor": 10.5, "classical_barrier_to_nonradiative_capture_eV": 0.28, "emission_peak_if_radiative_eV": 0.45, "emission_width_at_300_K_eV": 0.23}}, "ground_state": {"method": "r²SCAN+rVV10", "program": "our DFT code", "energy_above_hull_meV_per_atom": 11, "magnetic_order": "none"}, "notes_on_the_results": {"notes": ["Charges from +2 to −2 were calculated, in a supercell of 48 atoms whose images lie 11.8 Å apart. There, at one mean-value k-point, away from Γ, VASP relaxed 17 defect structures with PBEsol, and then, with r²SCAN+rVV10, the best at each charge that the defect held. A relaxation stops, often at its first step in the second functional, once it is predicted to gain under 4 meV more in the first or 8 meV in the second, and that gain is counted. One that runs out of steps may have up to 50 meV left. The size correction (after Kumagai and Oba) uses a static permittivity of 14.2 to 17.1 by axis. Across a direct gap of only 0.54 eV that permittivity may be too large, and so the correction too small.", "Aligned by the mean electrostatic potential, HSE06's valence-band top lies 0.22 eV below r²SCAN+rVV10's, and its conduction-band bottom 0.24 eV above r²SCAN+rVV10's, whose gap is 0.51 eV with the supercell's settings. These values leave out spin–orbit coupling, which narrows the ground state's gap by 0.25 eV. Unless it is said below, a deep level stays put while those edges move, so its depth changes by that edge's shift.", "At a charge of 0, it has 1 Zn at 2.53 Å, 1 Te at 2.75 Å and 1 Hg at 2.97 Å, and one Te atom has moved 1.5 Å away from it. At a charge of +1, with one unpaired electron and 71% of the atoms' spin on two Te, it has 1 Zn at 2.57 Å, 1 Te at 2.71 Å and 1 Hg at 3.16 Å, and one Te atom has moved 1.5 Å away from it.", "At a charge of +2 it or the atoms near it can rearrange, but the best such structure that was found misses being stable by 0.41 eV where it comes nearest: it has 3 Te at 2.81 to 2.97 Å, 2 Zn at 2.95 to 2.99 Å and 1 Hg at 3.06 Å.", "These energies put the crystal 11 meV per atom above its competing phases of other formulas, which is within the functional's error, so it is taken as level with them, which narrows the chemical potentials' range or fixes them.", "At a charge of +1 the defect can capture an electron from the conduction-band bottom, which frees 0.62 eV. The atoms then move, by 6.2 amu^½ Å in mass-weighted distance, and give 0.18 eV to phonons, so the emission peaks at 0.45 eV. Of that relaxation, 0.06 eV is the correction for the cell's size, mostly for the ions' polarisation beyond it. The motion and its forces are only those within the cell. By the forces that set off that motion, the phonons' mean energy is 17 meV, and so the Huang–Rhys factor is 11. That makes the band 0.13 eV wide at half its height in the cold, and 0.23 eV at 300 K. The two states' parabolas cross 0.28 eV up, which is the classical barrier to capture without light. Any error in HSE06's gap passes into these energies. Stiff modes rule the phonons' mean energy, so the Huang–Rhys factor is a lower bound. In our tests in GaN, this method's emission peaks were 0.15 to 0.9 eV too low.", "At a charge of −2 at least one starting structure didn't settle, or rearranged the whole cell, and is left out.", "With the Fermi level at the valence-band top, the formation energy is 4.01 eV at a charge of −1 and 5.13 eV at −2. By these runs those charges are never stable, and in a larger cell the defect may not keep them.", "The remaining notes are on the crystal's structure and ground state.", "Another structure of this formula, one built by analogy in space group I-42d, lies 8 meV per atom below the crystal."], "on_the_method": {"known_error": "This sort of defect wasn't checked systematically, but donors' levels deeper than 0.1 eV were 0.4 eV from measured ones on average, and anion vacancies' 0.6 eV; formation energies were 0.5 eV off for Schottky and Frenkel pairs, nearly all in halides, and a like calculation of neutral oxygen vacancies was 0.8 eV off."}}, "run_times": {"this_property": ["Our DFT code, r²SCAN single point, 2 runs (4 atoms): 7 s (72 k-points) and 8 s (294 k-points) on 4 vCPUs (AMD EPYC).", "Our DFT code, r²SCAN single point with band energies, 2 runs (4 atoms, 245 k-points): 7 s (bands at 3 k-points) and 15 s (bands at 100 k-points) on 4 vCPUs (AMD EPYC).", "Our DFT code, HSE06 single point (4 atoms, 108 k-points): 26 s on 16 vCPUs (Intel Xeon).", "Our DFT code, r²SCAN single point with band energies (4 atoms, 245 k-points, bands at 4 k-points): 8 s on 4 vCPUs (Intel Xeon).", "Our DFT code, r²SCAN DFPT Γ-point phonons, permittivity and Born charges with their ground state (4 atoms, 294 k-points, further k-points of its own for the field's response): 88 s on 16 vCPUs (Intel Xeon).", "pydefect, finite-size charge corrections, 18 runs: 2 to 5 s each on 4 vCPUs, summing to 57 s.", "Its runs, timed or not, include those on the perfect crystal, and any on an element, but not those behind its hull of competing phases."]}}